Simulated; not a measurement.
{"formula": "Cu4BrCl5", "space_group": "Pmmn", "property": "magnetic ordering temperature, exchange couplings and magnons", "method": {"name": "r²SCAN+U (U = 3 eV on Cu) fit to collinear orders' energies, with a classical Monte Carlo", "program": "The DFT code and UppASD 6.0.2", "known_error": "Our tests had too few crystals with such spins to give its error."}, "notes": ["These values belong to the calculated collinear order, which may well not be the real one, and another order would have others.", "The couplings are from the energies of collinear orders, with the relaxed crystal held. 14 runs were made, in cells of up to 40 atoms. The k-meshes have 45 to 90 points.", "Without a U, this fit gave KCuF₃ five times its measured temperature, so with spins on Cu its temperatures may be far too high.", "The model leaves out anisotropy, which can hold a collinear order against a small gain.", "The Curie–Weiss temperature is much rougher than an ordering temperature, and can have the wrong sign where couplings compete.", "A coupling's neighbours are the number of such pairs that an atom of its first site has, on average.", "With the same couplings, quantum spins S would have mean-field and Curie–Weiss temperatures (S + 1)/S times as large as these classical ones.", "With a U the couplings and magnons may still be too strong. Classical spins order too low, which can hide that in the temperature.", "An element's sites are numbered as they come in the structure.", "The remaining notes are on the crystal's structure and ground state.", "In our tests on five chlorides and bromides, the gap in r²SCAN with a U was up to 1.5 eV too narrow.", "r²SCAN+U can choose the wrong magnetic order, or give one to a crystal that really has none."], "caution": "Some of these results are doubtful; see the notes after them.", "structure": {"origin_choice": 2, "cell": {"a": 6.985, "b": 10.342, "c": 5.874}, "sites": [["Cu", "4e", 0.25, 0.0093, 0.0086], ["Cu", "4f", 0.5217, 0.25, 0.5198], ["Br", "2a", 0.25, 0.25, 0.2699], ["Cl", "2b", 0.25, 0.75, 0.7474], ["Cl", "8g", 0.0015, 0.5776, 0.2263]], "relaxed_in": "r²SCAN+U (U = 3 eV on Cu)", "starting_structure": "a calculated one from the Alexandria database"}, "values": {"curie_temperature_K": null, "mean_field_temperature_K": null, "curie_weiss_temperature_K": 65, "model_keeps_the_order": false, "magnon_bandwidth_meV": null, "mean_spins_with_what_they_induce_μB": {"Cu1": 1.0}, "chief_couplings": [{"pair": "Cu1–Cu1", "distance_Å": 3.5, "neighbours": 2, "J_meV": 1.3}, {"pair": "Cu1–Cu1", "distance_Å": 4.98, "neighbours": 1, "J_meV": 1.5}, {"pair": "Cu1–Cu1", "distance_Å": 5.36, "neighbours": 1, "J_meV": 12.1}, {"pair": "Cu1–Cu1", "distance_Å": 6.24, "neighbours": 4, "J_meV": 1.7}, {"pair": "Cu1–Cu1", "distance_Å": 6.98, "neighbours": 2, "J_meV": -3.2}]}, "ground_state": {"method": "r²SCAN+U", "program": "dft", "energy_above_hull_meV_per_atom": 28, "magnetic_order": "ferromagnetic", "kind_of_order_is_decided_in_this_method": false}, "notes_on_the_results": {"notes": ["They are fitted to E = −Σ J e·e over pairs of unit vectors, so a positive J favours parallel spins. There are 7 couplings, out to 7.0 Å, which take in those of longer bonds. Of the couplings, 2 are too small to tell from none, and taken as none. The fit has no separate term for one bond within that reach, at 6.92 Å, so its coupling is either missing or taken in by others. The fit misses the energies by 0.82 meV per spin, where those energies span 22 meV per spin. So large a misfit could hide weak couplings that matter, so the results are rough. In this method it is a metal, whose couplings can reach much further than these cells show, so the fit is rougher than an insulator's.", "All of one atom's couplings add up to: Cu1 +16.8 meV.", "Cooled in UppASD, the model ends in a spiral or canted state, 2.5 meV per spin below this order. That gain is 23.3% of the cooled state's energy. In that state the Cu1–Cu1 pairs at 6.24 Å that are parallel in this order have a mean cosine of +0.38, and the Cu1–Cu1 pairs at 6.98 Å that are parallel in this order have a mean cosine of −0.71.", "In a classical Monte Carlo (UppASD) the cooled state orders at 26 K, against 84 K in mean field. Since that state isn't the collinear order that was calculated, neither of its temperatures is given as a value. In one direction its order has next to no stiffness, since its layers or chains are hardly coupled or since couplings cancel, and a lone layer or chain of such spins never quite orders. So the Monte Carlo's figure is only an estimate: the temperature at which the order spreads across the finite sample that was simulated, or across one of its layers. Whether and where the real crystal orders would depend on its anisotropy and on quantum fluctuations, which are left out.", "The remaining notes are on the crystal's structure and ground state.", "The magnetic order is undecided, since the lowest states are too close to rank with confidence.", "The gap depends on the order: in r²SCAN+U and on the same k-points, another state, with opposed spins and no net moment, has a gap of 0.20 eV."]}, "run_times": {"this_property": ["r²SCAN+U single point, 14 runs (spin-polarised): from 23 s (20 atoms, 90 k-points) to 2.0 min (40 atoms, 54 k-points) on 16 vCPUs, summing to 14 min.", "UppASD, classical Heisenberg Monte Carlo temperature scan with the model's ground state (4 spins and 20 couplings per cell, supercells of some thousands of spins): 61 s on 16 vCPUs (Intel Xeon).", "Together these used 4.0 vCPU-hours."]}}